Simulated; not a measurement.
{"layers_of": "N(CH3)2", "formula": "C2H6N", "series": "Only the coverage changes.", "face": "tetragonal WSi₂(112)", "about": "Part of a network of reactions for the thermal atomic layer deposition of WSi2 on itself. The slab was cut from the crystal at rev-vdW-DF2's lattice (a = 3.226, c = 7.858 Å), and is 8.4 Å thick, with its lowest 57% of atoms held and Si outermost. In rev-vdW-DF2 it had the lowest surface energy of 19 endings of 9 low-index faces that aren't polar, each in its smallest cell, at chemical potentials midway between those of the film's equilibria with its two neighbouring solids. In rev-vdW-DF2's tests of this slab with Cl, CO and an adatom, a finer k-mesh than the energies' moved an energy of adsorption by up to 0.005 eV (0.3%), a wider cell (where the site was the same) by 0.04 eV (2.4%), and more held layers by 0.09 eV (5.5%), where the percentages are of those energies' mean size. Its outer atoms shift off their symmetric places, in patterns that lie within 0.02 eV a cell of one another. The film is taken to be this form of the crystal, though it may grow in another, or be amorphous.", "method": "Plane-wave PAW DFT in our DFT code. rev-vdW-DF2 made the structures and vibrations, from starts that learned potentials proposed, and r²SCAN+rVV10, optB88-vdW and RPBE are single points on those structures. optB88-vdW is close kin to rev-vdW-DF2, so their agreement shows little. RPBE has no dispersion, so it binds large fragments too weakly, to the slab and to each other. A star marks what is adsorbed. Energies are electronic, with no zero-point energy unless they say so. PET-MAD ran with D3 dispersion. The slab is W24Si60, with its lowest 48 atoms held, in a cell of 1.24 nm² by 25 Å, with a dipole correction. Its k-mesh is 2×2 shifted for structures and 3×3 for energies, which are extrapolated from a Gaussian smearing of 0.2 eV. Each energy had a search for lower electronic states. rev-vdW-DF2's also tested for a magnet, and the other methods have spin only where it found one. Each layer is the lowest that was found with every copy whole and touching the slab, and with no atom of the slab over about 1.8 Å from its site. It has to repeat with the cell, so an order that doesn't fit is missed. Copies may not come within bonding distance, of about 1.25 single bonds, except by metal, Si or B atoms, or as bare P. Nothing here tests a layer against breaking up, or against a compound of the film.", "known_errors": ["Against 9 binding energies of H, O and small molecules on Ru, Rh and Ir, derived from measurements, the mean absolute error was 0.33 eV (29% of the mean size) in rev-vdW-DF2, 0.49 (43%) in r²SCAN+rVV10, 0.33 (29%) in optB88-vdW and 0.29 (25%) in RPBE. In rev-vdW-DF2, all of them were too strong. RPBE's error is mostly that of NH₃ and two alkanes, which it binds too weakly or not at all. In rev-vdW-DF2, 7 differences between them of over 0.2 eV (0.61 on average) were 25% off, and 100% had the right sign. So rev-vdW-DF2 missed our pass mark (0.2 eV and 25%, with differences under 50% off and 85% right in sign). Trends between faces are barely tested. No measured case had a halogen, a precursor or a large ligand, or was on Mo or a compound.", "Against the 7 densest layers seen in vacuum on Ru and Rh, the mean absolute error was 0.10 of a layer (17% of the mean size) in rev-vdW-DF2, 0.14 (23%) in r²SCAN+rVV10, 0.10 (17%) in optB88-vdW and 0.08 (14%) in RPBE. Ours end where one more molecule binds by under 30 kT, partly at assumed temperatures, and Cl's and Br's were 56% and 31% too dense in rev-vdW-DF2, though slow sticking may limit the measured ones. Against 2 measured falls of binding with coverage on Ru, the mean absolute error was 0.18 eV (41% of the mean size) in rev-vdW-DF2, 0.15 (34%) in r²SCAN+rVV10, 0.18 (40%) in optB88-vdW and 0.07 (16%) in RPBE. So rev-vdW-DF2 met our pass mark (20% in the layers, and 0.2 eV and 50% in the falls). No measured case was of a large ligand, or on Mo or a compound.", "For 42 random fragments and faces, a search twice as long from another seed differed by 0.010 eV a copy on average over 216 counts (4% of their mean change with coverage), and 0.24 at worst, where no atom of the slab had moved by over 0.8 Å. Where one had, it was 0.037 eV a copy on average over 69 counts (11% of their mean change with coverage), and 0.23 at worst.", "In 54 random cases with no spin in the narrower cells, VASP's r²SCAN+rVV10 gave the changes in a copy's mean energy with coverage within 0.011 eV of this program's on average (2.4% of their mean size), and 0.05 eV at worst."], "search": "At each count the learned potential PET-MAD began 64 to 96 relaxations, of ordered and random arrangements and of changes to the lowest. Another learned potential also ranked the lowest, with short anneals. DFT relaxed up to 5 of each count, and a lower one may exist.", "reaction": "2 CH4(g) + NH3(g) → N(CH3)2* + 2.5 H2(g)", "how_to_read": "A further copy's energy is the mean for those added since the row before. Structures have z from the clean slab's highest atom, and leave out H. Distances between copies leave out H.", "clean_face_in_rev-vdW-DF2": {"sides_Å": [[12.88, 0.0], [-3.26, 9.66]], "repeats_of_its_smallest_cell": 6, "work_function_eV": 4.63, "highest_atoms_Å": "Si 4.67 4.68 -1.62; Si 7.90 1.46 -1.62; Si 11.11 4.68 -1.62; Si 1.46 1.46 -1.62; Si 1.44 7.89 -1.62; Si 7.88 7.90 -1.62; W 7.12 3.92 -1.21; W 10.36 0.70 -1.21; W 0.68 3.92 -1.21; W 3.92 0.70 -1.21; W 3.89 7.14 -1.21; W 10.33 7.14 -1.21; Si 6.29 6.27 -0.50; Si 9.53 3.05 -0.50; Si -0.15 6.27 -0.50; Si 3.09 3.05 -0.50; Si 3.06 9.49 -0.50; Si 9.50 9.49 -0.50; Si 5.70 2.22 0.00; Si 5.67 8.66 0.00; Si 12.14 2.22 0.00; Si -0.76 8.66 0.00; Si 2.47 5.44 0.00; Si 8.91 5.44 0.00"}, "layers": [{"copies": 1, "per_nm²": 0.8, "each_further_copy_eV": {"rev-vdW-DF2": 0.57, "r²SCAN+rVV10": 0.71, "optB88-vdW": 0.48, "RPBE": 1.46, "range": "0.98 eV, 122% of their mean size (0.23 eV without RPBE)", "signs": "agree"}, "in_rev-vdW-DF2": {"copies_by_their_bonds": {"N to 1 Si": 1}, "bonds_to_the_slab_Å": {"N–Si": "1.73"}, "mean_bader_charge_e": -0.73, "work_function_eV": 4.25, "largest_move_of_a_slab_atom_Å": 0.16, "structure_Å": "C 6.35 3.25 2.67; N 5.61 2.30 1.86; C 4.79 1.40 2.66"}}, {"copies": 2, "per_nm²": 1.6, "each_further_copy_eV": {"rev-vdW-DF2": 0.54, "r²SCAN+rVV10": 0.7, "optB88-vdW": 0.43, "RPBE": 1.5, "range": "1.07 eV, 135% of their mean size (0.27 eV without RPBE)", "signs": "agree"}, "mean_of_all_copies_eV": {"rev-vdW-DF2": 0.55, "r²SCAN+rVV10": 0.7, "optB88-vdW": 0.45, "RPBE": 1.48}, "in_rev-vdW-DF2": {"copies_by_their_bonds": {"N to 1 Si": 2}, "bonds_to_the_slab_Å": {"N–Si": "1.73"}, "to_the_nearest_other_copy_Å": "4.34", "mean_bader_charge_e": -0.74, "work_function_eV": 4.0, "largest_move_of_a_slab_atom_Å": 0.19, "structure_Å": "C 8.11 4.50 2.65; N 8.87 5.46 1.86; C 9.43 6.54 2.66; C -1.70 1.43 2.65; N -0.88 2.33 1.86; C -0.19 3.33 2.66"}}, {"copies": 3, "per_nm²": 2.4, "each_further_copy_eV": {"rev-vdW-DF2": 0.67, "r²SCAN+rVV10": 0.83, "optB88-vdW": 0.55, "RPBE": 1.79, "range": "1.24 eV, 129% of their mean size (0.28 eV without RPBE)", "signs": "agree"}, "mean_of_all_copies_eV": {"rev-vdW-DF2": 0.59, "r²SCAN+rVV10": 0.75, "optB88-vdW": 0.49, "RPBE": 1.58}, "in_rev-vdW-DF2": {"copies_by_their_bonds": {"N to 1 Si": 3}, "bonds_to_the_slab_Å": {"N–Si": "1.73 to 1.75"}, "to_the_nearest_other_copy_Å": "3.46 to 4.25", "mean_bader_charge_e": -0.74, "work_function_eV": 3.86, "largest_move_of_a_slab_atom_Å": 0.19, "structure_Å": "C 8.37 4.27 2.63; N 8.83 5.43 1.87; C 8.44 6.69 2.49; C 11.37 1.27 2.66; N 12.08 2.25 1.87; C 12.74 3.26 2.67; C -1.09 7.52 2.68; N -0.74 8.67 1.86; C -0.20 9.78 2.63"}}, {"copies": 4, "per_nm²": 3.2, "each_further_copy_eV": {"rev-vdW-DF2": 0.71, "r²SCAN+rVV10": 0.87, "optB88-vdW": 0.58, "RPBE": 1.9, "range": "1.32 eV, 130% of their mean size (0.29 eV without RPBE)", "signs": "agree"}, "mean_of_all_copies_eV": {"rev-vdW-DF2": 0.62, "r²SCAN+rVV10": 0.78, "optB88-vdW": 0.51, "RPBE": 1.66}, "in_rev-vdW-DF2": {"copies_by_their_bonds": {"N to 1 Si": 4}, "bonds_to_the_slab_Å": {"N–Si": "1.74 to 1.75"}, "to_the_nearest_other_copy_Å": "3.42 to 3.46", "mean_bader_charge_e": -0.75, "work_function_eV": 3.76, "largest_move_of_a_slab_atom_Å": 0.17, "structure_Å": "C 8.16 4.41 2.63; N 8.80 5.47 1.87; C 8.74 6.76 2.55; C -0.98 1.02 2.68; N -0.66 2.18 1.86; C -0.12 3.28 2.64; C -0.79 7.42 2.66; N -0.67 8.63 1.86; C -0.12 9.75 2.61; C 4.80 7.63 2.58; N 5.47 8.70 1.86; C 5.26 10.00 2.49"}}, {"copies": 5, "per_nm²": 4.0, "each_further_copy_eV": {"rev-vdW-DF2": 0.92, "r²SCAN+rVV10": 1.07, "optB88-vdW": 0.79, "RPBE": 2.37, "range": "1.58 eV, 123% of their mean size (0.28 eV without RPBE)", "signs": "agree"}, "mean_of_all_copies_eV": {"rev-vdW-DF2": 0.68, "r²SCAN+rVV10": 0.84, "optB88-vdW": 0.56, "RPBE": 1.8}, "in_rev-vdW-DF2": {"copies_by_their_bonds": {"N to 1 Si": 5}, "bonds_to_the_slab_Å": {"N–Si": "1.74 to 1.75"}, "to_the_nearest_other_copy_Å": "3.33 to 3.42", "mean_bader_charge_e": -0.75, "work_function_eV": 3.69, "largest_move_of_a_slab_atom_Å": 0.35, "structure_Å": "C 11.37 3.21 2.64; N 12.12 2.22 1.89; C 12.80 1.25 2.73; C -1.25 7.58 2.68; N -0.70 8.65 1.86; C 0.11 9.58 2.63; C 7.96 4.45 2.57; N 8.61 5.54 1.87; C 8.30 6.83 2.47; C 1.42 4.77 2.59; N 2.44 5.48 1.84; C 3.77 5.27 2.41; C 4.08 8.61 2.60; N 5.26 9.02 1.85; C 6.16 9.84 2.63"}}, {"copies": 6, "per_nm²": 4.8, "each_further_copy_eV": {"rev-vdW-DF2": 1.23, "r²SCAN+rVV10": 1.29, "optB88-vdW": 1.1, "RPBE": 2.95, "range": "1.85 eV, 113% of their mean size (0.19 eV without RPBE)", "signs": "agree"}, "mean_of_all_copies_eV": {"rev-vdW-DF2": 0.77, "r²SCAN+rVV10": 0.91, "optB88-vdW": 0.65, "RPBE": 1.99}, "in_rev-vdW-DF2": {"copies_by_their_bonds": {"N to 1 Si": 6}, "bonds_to_the_slab_Å": {"N–Si": "1.74 to 1.75"}, "to_the_nearest_other_copy_Å": "3.19 to 3.34", "mean_bader_charge_e": -0.75, "work_function_eV": 3.66, "largest_move_of_a_slab_atom_Å": 0.14, "structure_Å": "C 5.11 9.97 2.41; N 5.53 8.70 1.83; C 4.94 7.59 2.56; C 0.03 3.19 2.63; N -0.77 2.26 1.87; C -1.50 1.33 2.71; C 6.47 3.19 2.63; N 5.67 2.26 1.87; C 4.94 1.33 2.71; C -1.33 9.97 2.41; N -0.91 8.70 1.83; C -1.50 7.59 2.56; C 8.07 6.40 2.65; N 8.89 5.48 1.88; C 9.65 4.56 2.70; C 3.22 4.56 2.70; N 2.45 5.48 1.89; C 1.63 6.40 2.65"}}, {"copies": 7, "per_nm²": 5.6, "mean_of_all_copies_eV": {"rev-vdW-DF2": 1.06, "r²SCAN+rVV10": 1.2, "optB88-vdW": 0.95, "RPBE": 2.43}, "in_rev-vdW-DF2": {"copies_by_their_bonds": {"N to 1 Si": 6, "N to 1 Si and 1 W": 1}, "bonds_to_the_slab_Å": {"N–Si": "1.74 to 1.88", "N–W": "2.35"}, "to_the_nearest_other_copy_Å": "2.81 to 3.24", "mean_bader_charge_e": -0.75, "work_function_eV": 3.41, "largest_move_of_a_slab_atom_Å": 1.03, "structure_Å": "C 7.52 2.49 1.68; N 6.40 3.03 0.86; C 5.83 4.14 1.67; C -1.86 7.89 2.48; N -1.05 8.86 1.80; C -1.26 10.18 2.37; C 4.77 7.18 2.45; N 5.37 8.40 1.93; C 5.58 9.34 3.01; C 11.41 1.27 2.65; N 12.09 2.24 1.85; C 12.84 3.18 2.65; C 5.16 -0.35 2.61; N 5.03 1.06 2.33; C 4.83 1.76 3.59; C 1.21 6.30 2.69; N 2.08 5.45 1.92; C 2.81 4.53 2.76; C 8.12 6.36 2.76; N 8.91 5.49 1.92; C 9.85 4.70 2.69"}}, {"copies": 8, "per_nm²": 6.4, "mean_of_all_copies_eV": {"rev-vdW-DF2": 1.35, "r²SCAN+rVV10": 1.5, "optB88-vdW": 1.24, "RPBE": 2.83}, "in_rev-vdW-DF2": {"copies_by_their_bonds": {"N to 1 Si": 6, "N to 1 Si and 1 W": 2}, "bonds_to_the_slab_Å": {"N–Si": "1.76 to 1.87", "N–W": "2.31"}, "to_the_nearest_other_copy_Å": "2.78 to 3.08", "mean_bader_charge_e": -0.76, "work_function_eV": 3.28, "largest_move_of_a_slab_atom_Å": 1.07, "structure_Å": "C 7.73 6.54 2.82; N 8.55 5.69 1.97; C 9.29 4.78 2.81; C 5.27 -0.04 2.42; N 4.80 1.34 2.30; C 4.69 1.97 3.61; C 4.61 7.42 2.47; N 5.25 8.60 1.92; C 5.48 9.54 3.00; C 1.30 6.54 2.82; N 2.11 5.69 1.97; C 2.85 4.78 2.81; C 11.71 -0.04 2.42; N 11.23 1.34 2.30; C 11.13 1.97 3.61; C 0.91 2.45 1.62; N -0.13 3.13 0.81; C -0.62 4.26 1.65; C -1.83 7.42 2.47; N -1.19 8.60 1.92; C -0.96 9.54 3.00; C 7.35 2.45 1.62; N 6.30 3.13 0.81; C 5.82 4.26 1.65"}}, {"copies": 9, "per_nm²": 7.2, "mean_of_all_copies_eV": {"rev-vdW-DF2": 1.89, "r²SCAN+rVV10": 2.05, "optB88-vdW": 1.79, "RPBE": 3.47}, "in_rev-vdW-DF2": {"copies_by_their_bonds": {"N to 1 Si": 6, "N to 1 Si and 1 W": 3}, "bonds_to_the_slab_Å": {"N–Si": "1.78 to 1.89", "N–W": "2.29 to 2.32"}, "to_the_nearest_other_copy_Å": "2.68 to 2.93", "mean_bader_charge_e": -0.76, "work_function_eV": 3.05, "largest_move_of_a_slab_atom_Å": 1.12, "structure_Å": "C 0.60 2.86 2.58; N -0.61 2.25 2.06; C -1.39 1.97 3.27; C 3.37 3.99 3.15; N 3.36 5.15 2.27; C 2.96 6.26 3.11; C -1.10 7.60 3.64; N -1.78 8.26 2.53; C -2.66 9.23 3.16; C 8.96 3.79 2.39; N 8.82 5.14 1.89; C 9.14 6.05 2.97; C 2.86 0.99 1.71; N 3.24 -0.11 0.82; C 4.37 -0.75 1.52; C 6.16 3.87 2.24; N 5.90 2.47 1.92; C 5.85 1.72 3.16; C 6.12 6.78 3.17; N 5.22 7.69 2.52; C 4.66 8.58 3.51; C 8.99 0.89 1.51; N 9.65 -0.20 0.78; C 10.79 -0.63 1.63; C -1.22 5.03 1.39; N -0.04 5.26 0.54; C 0.87 5.87 1.49"}}], "denser_layers": "The search stopped once further copies bound over 3.5 eV more weakly than a lone one on PET-MAD. Beyond 8 in the cell further copies bind over 3.5 eV more weakly than a lone one in rev-vdW-DF2, so those rows are forced packings. A real layer may saturate well before that, or take up more by rebuilding the face further.", "whether_the_methods_agree_on_further_copies": {"margin_eV": 0.05, "on_each_member's_sign": {"agree": 6, "disagree": 0}, "on_each_pair's_order": {"agree": 13, "disagree": 0, "too_close_to_tell": 2}}, "doubts": ["Some of these results are doubtful; see the notes after them."], "notes_on_the_results": {"doubts": ["With 7, 8, 9 in the cell, atoms of the slab move by up to 1.1 Å, which the listed structures don't show. So those energies include a lifting of atoms or a rebuilding of the face, which wasn't searched for itself. They can lie several eV a cell above the lowest, so no further copy's energy is listed between such a row and the next."]}, "run_times": ["a search for a fragment's layers with the learned potential PET-MAD (165 atoms): 5,395 s on 16 vCPUs (AMD EPYC).", "anneals by molecular dynamics, and relaxations with a learned potential, and not DFT, 9 runs (93 to 165 atoms): 40 to 115 s each on one shared H100.", "relaxations with a learned potential, and not DFT, 9 runs (93 to 165 atoms): 1 to 3 s each on one shared H100.", "rev-vdW-DF2 relaxation of a slab in our DFT code, 39 runs (84 to 165 atoms): 26 to 471 s each on 16 vCPUs (AMD EPYC, Intel Xeon).", "rev-vdW-DF2 single point on a slab in our DFT code, with a search for lower electronic states, 11 runs (84 to 165 atoms): 16 to 464 s each on 16 vCPUs (AMD EPYC).", "r²SCAN+rVV10 single point on a slab in our DFT code, with a search for lower electronic states, 10 runs (84 to 165 atoms): 82 to 302 s each on 16 vCPUs (AMD EPYC, Intel Xeon).", "optB88-vdW single point on a slab in our DFT code, with a search for lower electronic states, 10 runs (84 to 165 atoms): 29 to 142 s each on 16 vCPUs (AMD EPYC, Intel Xeon).", "RPBE single point on a slab in our DFT code, with a search for lower electronic states, 10 runs (84 to 165 atoms): 19 to 68 s each on 16 vCPUs (AMD EPYC, Intel Xeon)."]}